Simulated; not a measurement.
{"formula": "CuIn3Sb2Te2", "space_group": "P-4m2", "property": "piezoelectric response", "method": {"name": "r²SCAN+rVV10, from the Berry phases and stresses of strained cells, the Born charges and the vibrations at Γ, at 0 K, with the response to a field in r²SCAN", "program": "dft", "known_error": "In our tests of r²SCAN on three crystals like wurtzite, d₃₃ was 2 to 20% from the measured one, and a soft crystal's coefficients, or those whose electrons' and atoms' parts largely cancel, can be much further off."}, "notes": ["The coefficients are the independent ones of one domain, in Voigt's notation, with x along a and y in the plane of a and b. e is for a held strain, and d for a free crystal.", "The values leave out spin–orbit coupling.", "The remaining notes are on the crystal's structure and ground state.", "r²SCAN+rVV10 puts Cu's and Ag's filled d levels too high, so such a compound's gap is typically 0.6 to 1.1 eV too narrow, and can close.", "With spin–orbit coupling a gap in r²SCAN+rVV10 is usually too narrow, so it needn't be nearer the real one than the gap without."], "caution": "Some of these results are doubtful; see the notes after them.", "values": {"largest_longitudinal_e_C_per_m2": null, "largest_longitudinal_d_pC_per_N": null, "largest_shear_d_pC_per_N": null, "size_of_hydrostatic_d_pC_per_N": null, "largest_longitudinal_g_mV_m_per_N": null, "largest_thickness_coupling_k2_percent": null, "largest_shear_thickness_coupling_k2_percent": null, "largest_clamped_film_e31f_C_per_m2": null, "largest_harvesting_figure_GPa": null, "e_C_per_m2": null, "d_pC_per_N": null}, "structure": {"cell": {"a": 4.518, "c": 12.637}, "sites": [["Cu", "1a", 0, 0, 0], ["In", "1d", 0, 0, 0.5], ["In", "2f", 0.5, 0.5, 0.2373], ["Sb", "2g", 0, 0.5, 0.3683], ["Te", "2g", 0, 0.5, 0.8983]], "relaxed_in": "r²SCAN+rVV10", "starting_structure": "a calculated one, made by putting other elements into a structure from the Materials Project or the Crystallography Open Database and relaxing it with the learned potential PET-OMat"}, "ground_state": {"method": "r²SCAN+rVV10", "program": "dft", "energy_above_hull_meV_per_atom": 13, "magnetic_order": "none"}, "notes_on_the_results": {"notes": ["The numbers that follow are only as calculated, and are too unsure to count as results. In r²SCAN+rVV10 the least direct gap is only 0.13 eV, which is too small for us to rely on the response to a field.", "Piezoelectric stress coefficients, with x along a and y in the plane of a and b: e₁₅ = −0.09 and e₃₁ = −0.07 C/m². Strain coefficients, for a free crystal, as calculated but too unsure to count: d₁₅ = −3.1 and d₃₁ = −1.2 pC/N.", "Elastic constants, with the atoms free and no field: C₁₁ = 82.9, C₁₂ = 23.6, C₁₃ = 39.7, C₃₃ = 66.2, C₄₄ = 28.6 and C₆₆ = 14.1 GPa.", "The longitudinal e is largest in size along (x, y, z) = (0.82, 0.00, 0.58), at −0.09 C/m². Of that, −0.79 comes from the electrons with the atoms held, and +0.70 from the atoms' shifts.", "A plate's most nearly longitudinal thickness vibration has a coupling k² of up to 0.1%, with the plate's normal along (x, y, z) = (0.81, 0.00, 0.58). Along it, the static permittivity with the cell held is 17.1, and the stiffness against stretching is 87 GPa. A shear thickness vibration's k² is up to 0.2%, with the normal along a. Its motion is along (x, y, z) = (0.00, 0.00, 1.00), with an e of 0.09 C/m² in size and a stiffness at zero field of 28.6 GPa. The static permittivity along that normal is 17.2.", "In a film that its substrate holds in the plane, the transverse coefficient e₃₁,f, which is the charge on its faces for a stretch in the plane, is up to 0.09 C/m² in size, with the film's normal along the lattice's [110]. With that normal, e₃₁,f is −0.09 C/m² for a stretch along (x, y, z) = (0.50, −0.50, 0.71), against +0.09 for one across that. Of the −0.09, −0.72 comes from the electrons with the atoms held, and +0.63 from the atoms' shifts, to which the vibration at 180 cm⁻¹ (51% Sb and 49% In, by kinetic energy) gives +0.32. The harvesting figure e₃₁,f²/ε is up to 0.1 GPa, with the normal along the lattice's [110], where the film's relative permittivity is 17.2.", "In size, the largest longitudinal d is 1.6 pC/N, along (x, y, z) = (0.82, 0.00, 0.58). The largest voltage coefficient g of a plate with electrodes on its faces, which is d over the free crystal's permittivity, both along its normal, is 10.8 mV m/N, along (x, y, z) = (0.81, 0.00, 0.58). The largest shear coefficient of any cut is 3.1 pC/N in size, with the field along a, and the shear in a plane that contains the field. The crystal isn't polar, so an equal pressure on all sides gives no polarisation.", "No total e here reaches 0.1 C/m², and two programs' values can differ by 0.02 C/m², so e and the figures that follow from it are rough."]}, "run_times": {"this_property": ["r²SCAN+rVV10 finite-difference Γ-point phonons with their ground state (8 atoms, 144 k-points): 78 s on 16 vCPUs (AMD EPYC).", "r²SCAN DFPT permittivity and Born charges with their ground state (8 atoms, 144 k-points, 1,125-point k-mesh for the density and further k-points of its own for the field's response): 95 s on 16 vCPUs (AMD EPYC).", "r²SCAN+rVV10 single point with Berry-phase polarisation (8 atoms, 400 k-points): 93 s on 4 vCPUs (AMD EPYC).", "r²SCAN+rVV10 single point with Berry-phase polarisation, 4 runs (8 atoms, 400 k-points): 54 to 95 s each on 16 vCPUs, summing to 4.8 min.", "Together these used 2.2 vCPU-hours."]}}